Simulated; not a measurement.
{"formula": "Cs2AgCaF6", "space_group": "P4/mmm", "property": "band gap", "method": {"name": "HSE06, without phonons or spin–orbit coupling", "program": "dft", "known_error": "In our tests HSE06 left no gap in two magnets that are measured to have one of about 1 eV or more."}, "notes": ["The calculation keeps the crystal's symmetry, so it could miss a gap that needs orbitals or charges to order, or atoms to pair.", "The remaining notes are on the crystal's structure and ground state.", "Without a U, r²SCAN can turn an insulating oxide or halide with moments into a metal.", "r²SCAN can give a metal moments that are too large, or that the real one lacks, and can choose the wrong order."], "caution": "Some of these results are doubtful; see the notes after them.", "structure": {"cell": {"a": 4.494, "c": 8.888}, "sites": [["Cs", "2g", 0, 0, 0.2416], ["Ag", "1c", 0.5, 0.5, 0], ["Ca", "1d", 0.5, 0.5, 0.5], ["F", "2e", 0, 0.5, 0.5], ["F", "2f", 0, 0.5, 0], ["F", "2h", 0.5, 0.5, 0.2445]], "relaxed_in": "r²SCAN", "starting_structure": "a calculated one from the Alexandria database"}, "values": {"band_gap_eV": 0.0, "sizes_of_the_largest_moments_within_atomic_spheres_μB": {"Ag": 0.64, "F": 0.1}}, "ground_state": {"method": "r²SCAN", "program": "dft", "energy_above_hull_meV_per_atom": 19, "band_gap_eV": 0.0, "magnetic_order": "antiferromagnetic", "kind_of_order_is_decided_in_this_method": false}, "notes_on_the_results": {"notes": ["HSE06's state is the lower of two that were found with the d or f orbitals filled differently, by 2 meV per atom.", "The remaining notes are on the crystal's structure and ground state.", "The magnetic order is undecided, since the lowest states are too close to rank with confidence.", "The Ag ions lie on a symmetry axis and, by a rough count from the net moment, may have their d level partly filled, and no run started from a Jahn–Teller distortion that alternates from ion to ion. So r²SCAN could have missed a gap that needs such a distortion, or an order of the orbitals or charges."]}, "run_times": {"this_property": ["HSE06 single point with band energies (20 atoms, 36 k-points, bands at 3 k-points, spin-polarised): 46 s on 16 vCPUs (Intel Xeon).", "HSE06 single point with band energies (20 atoms, 36 k-points, bands at 3 k-points, spin-polarised): 65 s on 32 vCPUs (Intel Xeon).", "PBEsol+U single point, 2 runs (20 atoms, 16 k-points, spin-polarised): 21 s each on 4 vCPUs (Intel Xeon).", "PBEsol+U search for the lowest filling of the orbitals (20 atoms, 16 k-points, spin-polarised, light settings): 3.6 min on 4 vCPUs (Intel Xeon).", "Together these used 64 vCPU-minutes."]}}